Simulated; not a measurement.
{"formula": "Pb2GeS4", "space_group": "P2_1/c", "property": "Bader charges", "method": {"name": "r²SCAN+rVV10, with Bader's analysis of the density", "program": "our DFT code", "known_error": "In our tests on over 100 crystals, our DFT code's and VASP's mean charges of an element differed by 0.01 e in the median, and by about 0.3 e at most, in perchlorates, where our DFT code's match a calculation with all the electrons."}, "notes": ["A Bader charge is not an oxidation state: in a salt it's usually smaller, and in an alloy it also counts how the atoms share the space.", "Our own script averages the atoms' charges, and gives any maximum of the density on a bond between two like atoms of a non-metal or metalloid to those atoms.", "The values leave out spin–orbit coupling.", "The remaining notes are on the crystal's structure and ground state.", "The gap in r²SCAN+rVV10 is typically 20 to 30% too narrow, by our tests.", "With spin–orbit coupling a gap in r²SCAN+rVV10 is usually too narrow, so it needn't be nearer the real one than the gap without."], "caution": "The crystal's structure or ground state is in some doubt; see the notes after the results.", "values": {"mean_charges_e": {"Pb": 1.12, "Ge": 1.42, "S": -0.91}, "mean_basin_volumes_Å3": {"Pb": 25.7, "Ge": 12.6, "S": 28.6}}, "structure": {"cell": {"a": 7.966, "b": 9.04, "c": 10.878, "beta": 114.25}, "sites": [["Pb", "4e", 0.0387, 0.1768, 0.3406], ["Pb", "4e", 0.407, 0.0611, 0.1523], ["Ge", "4e", 0.286, 0.6892, 0.9941], ["S", "4e", 0.0811, 0.632, 0.4422], ["S", "4e", 0.2301, 0.5891, 0.7961], ["S", "4e", 0.2481, 0.5157, 0.1258], ["S", "4e", 0.4433, 0.2022, 0.8993]], "relaxed_in": "r²SCAN+rVV10", "starting_structure": "a measured one from the Crystallography Open Database"}, "ground_state": {"method": "r²SCAN+rVV10", "program": "our DFT code", "energy_above_hull_meV_per_atom": 0, "magnetic_order": "none"}, "notes_on_the_results": {"notes": ["The remaining notes are on the crystal's structure and ground state.", "The ground state's band edges weren't searched for again with spin–orbit coupling, so its gap with that may be too wide."]}, "run_times": {"this_property": ["Our DFT code, r²SCAN+rVV10 single point with Bader charges (28 atoms, 48 k-points): 32 s on 16 vCPUs (AMD EPYC)."]}}